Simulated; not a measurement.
{"formula": "Tl2HfSe3", "space_group": "P2_1/m", "property": "point defect", "of": {"defect": "Se on Tl's site", "site": ["Tl", "2e", 0.0639, 0.25, 0.1587]}, "method": {"name": "r²SCAN+rVV10 supercell at one k-point, searched from several starting structures in PBEsol, corrected for its size, and set against HSE06's band edges", "program": "VASP 6.6.1, with our DFT code for the band edges and the permittivity, and pydefect 0.10.1 for the correction"}, "notes": ["Charges from +3 to −1 were calculated, in a supercell of 48 atoms whose images lie 11.3 Å apart. There, at one mean-value k-point, away from Γ, VASP relaxed 19 defect structures with PBEsol, and then, with r²SCAN+rVV10, the best at each charge that the defect held. A relaxation stops, often at its first step in the second functional, once it is predicted to gain under 4 meV more in the first or 8 meV in the second, and that gain is counted. One that runs out of steps may have up to 50 meV left. The size correction (after Kumagai and Oba) uses a static permittivity of 21 to 29 by axis. Of two sites it is on the one that is lowest at a charge of +3, by 0.60 eV in PBEsol. Its other charges were started only there, and on another site its levels may differ.", "The remaining notes are on the crystal's structure and ground state.", "Without spin–orbit coupling, a narrow gap in r²SCAN+rVV10 of a compound of Sb, Te, Hg or Tl can be too wide as well as too narrow.", "With spin–orbit coupling a gap in r²SCAN+rVV10 is usually too narrow, so it needn't be nearer the real one than the gap without."], "caution": "Some of these results are doubtful; see the notes after them.", "values": {"host_band_gap_eV": 1.02, "stable_charges": [1, -1], "transition_levels": [{"charges": "+1/-1", "above_valence_band_eV": 0.11, "below_conduction_band_eV": 0.92}], "formation_energy_with_fermi_level_at_valence_band_top_eV": {"+1": 0.67, "-1": 0.89}, "formation_energy_with_fermi_level_in_mid_gap_eV": 0.38, "growth_for_these_energies": {"favours_the_defect": "most", "chemical_potentials_from_elements_at_0_K_eV": {"Se": 0.0, "Tl": -0.74}, "in_equilibrium_with": ["solid HfSe₃ from the Materials Project", "solid TlSe from the Materials Project"]}, "opposite_growth": {"chemical_potentials_from_elements_at_0_K_eV": {"Se": -1.53, "Tl": 0.0}, "in_equilibrium_with": ["elemental Tl", "solid HfSe₂ from the Materials Project"], "adds_to_formation_energy_eV": 2.26}}, "structure": {"cell": {"a": 8.146, "b": 3.882, "c": 10.623, "beta": 97.39}, "sites": [["Tl", "2e", 0.0639, 0.25, 0.1587], ["Tl", "2e", 0.7504, 0.25, 0.5038], ["Hf", "2e", 0.4101, 0.25, 0.8345], ["Se", "2e", 0.1307, 0.25, 0.69], ["Se", "2e", 0.4526, 0.25, 0.2891], ["Se", "2e", 0.6913, 0.25, 0.0139]], "relaxed_in": "r²SCAN+rVV10", "starting_structure": "a measured one from the Crystallography Open Database"}, "ground_state": {"method": "r²SCAN+rVV10", "program": "our DFT code", "energy_above_hull_meV_per_atom": 0, "magnetic_order": "none"}, "notes_on_the_results": {"notes": ["Aligned by the mean electrostatic potential, HSE06's valence-band top lies 0.08 eV below r²SCAN+rVV10's, and its conduction-band bottom 0.20 eV above r²SCAN+rVV10's, whose gap is 0.75 eV with the supercell's settings. These values leave out spin–orbit coupling, which narrows the ground state's gap by 0.13 eV. Unless it is said below, a deep level stays put while those edges move, so its depth changes by that edge's shift.", "The level (+1/−1) takes more than one electron at once (negative U), and there the charge 0 lies 0.10 eV higher by a hydrogen-like estimate.", "At a charge of +1, it has 2 Se at 2.38 Å, where Tl had 6 Se at 3.09 to 3.47 Å (of which 4 Se are now 3.58 to 4.49 Å away), and lies 1.3 Å off the site. At a charge of −1, it has 2 Se at 2.36 to 3.46 Å, where Tl had 6 Se at 3.09 to 3.47 Å (of which 4 Se are now 3.72 to 4.53 Å away), and lies 1.5 Å off the site.", "With the Fermi level less than 0.13 eV below the conduction-band bottom its energy is below zero, so it would form until it had pushed the Fermi level back.", "The level (+1/−1) lies so near the valence-band top that the charge +1 may not be stable. Only the nearest neighbours are listed, so longer bonds may be left out."], "on_the_method": {"known_error": "This sort of defect wasn't checked systematically, but donors' levels deeper than 0.1 eV were 0.4 eV from measured ones on average, and anion vacancies' 0.6 eV; formation energies were 0.5 eV off for Schottky and Frenkel pairs, nearly all in halides, and a like calculation of neutral oxygen vacancies was 0.8 eV off."}}, "run_times": {"this_property": ["Our DFT code, r²SCAN single point, 2 runs (12 atoms): 16 s (30 k-points) and 35 s (120 k-points) on 4 vCPUs (AMD EPYC).", "Our DFT code, r²SCAN single point with band energies (12 atoms, 72 k-points, bands at 137 k-points): 18 s on 16 vCPUs (AMD EPYC).", "Our DFT code, r²SCAN single point with band energies (12 atoms, 72 k-points, bands at 28 k-points): 30 s on 4 vCPUs (AMD EPYC).", "Our DFT code, HSE06 single point with band energies (12 atoms, 48 k-points, bands at 1 k-point): 3.3 min on 16 vCPUs (AMD EPYC).", "Our DFT code, r²SCAN single point with band energies (12 atoms, 70 k-points, bands at 4 k-points): 19 s on 4 vCPUs (AMD EPYC).", "Our DFT code, r²SCAN DFPT Γ-point phonons, permittivity and Born charges with their ground state (12 atoms, 72 k-points, 270-point k-mesh for the density and further k-points of its own for the field's response): 11 s on one H100 GPU.", "pydefect, finite-size charge corrections, 18 runs: 1 to 3 s each on 4 vCPUs, summing to 36 s.", "Its runs, timed or not, include those on the perfect crystal, and any on an element, but not those behind its hull of competing phases."]}}